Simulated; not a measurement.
{"formula": "Tl2MnBr4Cl", "space_group": "P4/mmm", "property": "Bader charges", "method": {"name": "r²SCAN+U+rVV10 (U = 1.7 eV on Mn), with Bader's analysis of the density", "program": "our DFT code", "known_error": "In our tests on over 100 crystals, our DFT code's and VASP's mean charges of an element differed by 0.01 e in the median, and by about 0.3 e at most, in perchlorates, where our DFT code's match a calculation with all the electrons."}, "notes": ["A Bader charge is not an oxidation state: in a salt it's usually smaller, and in an alloy it also counts how the atoms share the space.", "Our own script averages the atoms' charges, and gives any maximum of the density on a bond between two like atoms of a non-metal or metalloid to those atoms.", "Electrons between the atoms, as in an electride, count as an atom's unless the density has a maximum there.", "The values leave out spin–orbit coupling.", "The remaining notes are on the crystal's structure and ground state.", "r²SCAN+U+rVV10 can choose the wrong magnetic order, or give one to a crystal that really has none."], "caution": "The crystal's structure or ground state is in some doubt; see the notes after the results.", "structure": {"cell": {"a": 7.182, "c": 4.828}, "sites": [["Tl", "2e", 0, 0.5, 0.5], ["Mn", "1a", 0, 0, 0], ["Br", "4j", 0.25, 0.25, 0], ["Cl", "1b", 0, 0, 0.5]], "relaxed_in": "r²SCAN+U+rVV10 (U = 1.7 eV on Mn)", "starting_structure": "a calculated one, made by putting other elements into a structure from the Materials Project or the Crystallography Open Database and relaxing it with the learned potential PET-OMat"}, "values": {"mean_charges_e": {"Tl": 0.74, "Mn": 1.46, "Br": -0.56, "Cl": -0.69}, "mean_basin_volumes_Å3": {"Tl": 31.9, "Mn": 10.1, "Br": 34.8, "Cl": 25.4}}, "ground_state": {"method": "r²SCAN+U+rVV10", "program": "our DFT code", "energy_above_hull_meV_per_atom": 77, "magnetic_order": "ferromagnetic"}, "notes_on_the_results": {"notes": ["The basins leave out 4% of the cell, where the density is under 0.001 electrons per bohr³.", "The remaining notes are on the crystal's structure and ground state.", "The Mn ions lie on a symmetry axis and, by a rough count from the net moment, may have their d level partly filled, and no run started from a Jahn–Teller distortion that alternates from ion to ion. So r²SCAN+U+rVV10 could have missed a gap that needs such a distortion, or an order of the orbitals or charges.", "The crystal comes out as a metal with its U, which suits insulators: a U favours moments, and an order of charges or orbitals that would open a gap can be missed."]}, "run_times": {"this_property": ["Our DFT code, r²SCAN+U+rVV10 single point with Bader charges (8 atoms, 384 k-points, spin-polarised): 35 s on 16 vCPUs (Intel Xeon)."]}}